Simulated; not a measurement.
{"formula": "TiO2", "space_group": "P4_2/mnm", "property": "a dopant's or impurity's charge states, levels and formation energy", "of": {"defect": "Cu on Ti's site"}, "series": ["Guests on Ti's site in TiO2 (P4_2/mnm)", "Cu on Ti's site in different crystals"], "results": {"r²SCAN": {"method": {"name": "r²SCAN supercell at one k-point, searched from several starting structures in PBEsol, corrected for its size, and set against HSE06's band edges, with the energies of the states that are stable or nearly so from a larger supercell of 192 atoms", "program": "VASP 6.6.1 for the supercells and the alignment of the band edges, and our DFT code for the host's permittivities, gap in HSE06 and competing phases, with our own scripts for the search, the relaxations and the size correction", "known_error": "As it's run here, against 45 measured levels of 3d metals on a site (19 in Si or Ge), this method was 0.21 eV off on average, or 17% of the gap (101% at worst), and mostly too high, where guessing mid-gap is 24% off. Any that it didn't find in the gap (8) count as at its edge. That missed our pass mark, since it often mistook the change from one guest to another. As it's run here, 30 levels of 3d metals were 0.19 eV from measured ones on average, or 22% of their mean depth, and mostly too high. Any that it didn't find in the gap (1) count as at its edge. The tests of the method as it's run here weren't blind: the calculation, and our rules for which values count, were refined after results on those cases had been seen, though nothing was fitted to them. With earlier builds and no larger supercell, a blind test passed our mark on 28 levels of Ti to Cu, nearly all in tetrahedral semiconductors, whose depths were 0.18 eV from measured ones on average (21% of the mean depth), though both in gaps of over 3.5 eV were 0.8 eV too high. Formation energies were checked only for 8 interstitial 3d metals in Si, and were 0.43 eV (16%) from measured ones on average, and mostly too low.", "formation_energies": "They are VASP's, all lowered by 0.02 eV, which is our DFT code's difference from it on single points at a charge of −2, each with its own elements. That is because VASP's PAW files here are lighter."}, "values": {"host_band_gap_in_HSE06_eV": 3.38, "stable_charges": null, "transition_levels": [{"charges": "0/-1", "above_valence_band_eV": null, "below_conduction_band_eV": null}, {"charges": "-1/-2", "above_valence_band_eV": 1.37, "below_conduction_band_eV": 2.0}, {"charges": "-2/-3", "above_valence_band_eV": 2.41, "below_conduction_band_eV": 0.97}], "formation_energy_with_fermi_level_at_valence_band_top_eV": {"0": null, "-1": 3.07, "-2": 4.45, "-3": 6.85}, "formation_energy_with_fermi_level_in_mid_gap_eV": 1.07, "growth_for_these_energies": {"favours_the_defect": "most", "chemical_potentials_from_elements_at_0_K_eV": {"Cu": -0.47, "Ti": -7.76}, "in_equilibrium_with": ["O₂ gas at 1000 K and 1 bar", "solid CuO from the Materials Project"]}, "unpaired_electrons": {"-1": 2, "-2": 1, "-3": 0}, "capture_of_a_carrier": {"charge_before": -1, "captures": "electron", "zero_phonon_line_eV": 2.0, "relaxation_energy_eV": 0.65, "mean_phonon_energy_meV": 79, "huang_rhys_factor": 8.2, "classical_barrier_to_nonradiative_capture_eV": 0.7, "emission_peak_if_radiative_eV": 1.35, "emission_width_at_300_K_eV": 0.56}}, "bader_charges": {"method": "Bader's partition of r²SCAN's density in our DFT code, on VASP's structures and spins, in units of e. They are usually much smaller than formal charges.", "by_the_cell's_charge": {"+1": {"guest": 1.49, "atom_that_it_replaces": 2.38, "nearest_neighbours": [{"element": "O", "count": 6, "mean_charge": -0.93, "in_the_perfect_crystal": -1.19}]}, "−1": {"guest": 1.54, "atom_that_it_replaces": 2.38, "nearest_neighbours": [{"element": "O", "count": 6, "mean_charge": -1.12, "in_the_perfect_crystal": -1.19}]}, "−2": {"guest": 1.33, "atom_that_it_replaces": 2.38, "nearest_neighbours": [{"element": "O", "count": 6, "mean_charge": -1.14, "in_the_perfect_crystal": -1.19}]}, "−3": {"guest": 1.07, "atom_that_it_replaces": 2.38, "nearest_neighbours": [{"element": "O", "count": 6, "mean_charge": -1.14, "in_the_perfect_crystal": -1.19}]}}}, "second_code": {"method": "Our DFT code repeated the stable states in r²SCAN as single points on VASP's structures and spins, with its own PAW files and its own energies of the elements. It then searched each for a lower electronic state, with the spin free and the atoms held. The structures, the band edges, any change in a larger supercell and any hydrogen-like estimate are taken from the first calculation, so those aren't checked.", "levels_above_valence_band": {"(−1/−2)": {"VASP_eV": 1.37, "dft_eV": 1.38, "difference_as_percent_of_the_gap": 0.3}, "(−2/−3)": {"VASP_eV": 2.41, "dft_eV": 2.43, "difference_as_percent_of_the_gap": 0.6}}, "formation_energy_from_the_elements_in_mid_gap": {"VASP_eV": 8.38, "dft_eV": 8.36, "difference_as_percent": -0.2}, "search_by_charge": {"+1": "It found no state more than 0.05 eV lower.", "−1": "It found no state more than 0.05 eV lower.", "−2": "It found no state more than 0.05 eV lower.", "−3": "It found no state more than 0.05 eV lower."}}, "g0w0": {"method": "Our DFT code ran G₀W₀ from r²SCAN, without spin–orbit coupling, on the host's own cell, with a k-mesh of 5×3×3, and on the defect's closed shells, with the supercell's 78 sites and one k-point. A closed shell's quasiparticle gives the level with the atoms held, and our own code corrects that for the cell's size, taking its charge as a point. VASP's energy of the relaxation that follows is added where an electron leaves, and subtracted where one arrives. A level that takes several electrons at once is the mean of its steps. These levels weren't converged in the cell's size or checked against measurements, and a d or f level can depend strongly on the functional from which G₀W₀ starts.", "host's_gap_eV": 3.14, "levels": {"(−2/−3)": {"r²SCAN's_level_as_percent_of_HSE06's_gap": 71, "doubt": "Our DFT code warned of this quasiparticle, or it mixes several of r²SCAN's orbitals.", "G₀W₀'s_level_above_its_valence_band_eV": 2.59, "as_percent_of_its_gap": 82, "steps": [{"from_charge": -3, "to_charge": -2, "G₀W₀'s_level_with_the_atoms_held_eV": 1.97, "r²SCAN's_relaxation_energy_eV": 0.55, "change_in_a_larger_supercell_eV": 0.07}]}}}}, "HSE06": {"method": {"name": "HSE06 supercell at one k-point, with the atoms relaxed from where r²SCAN left them after a search in PBEsol, and also from where the other hybrid did, and corrected for its size, with r²SCAN's changes of energy in a larger supercell of 192 atoms", "program": "Our DFT code, after the semilocal runs in VASP 6.6.1, with our own scripts for the search, the relaxations and the size correction", "known_error": "As it's run here, against 45 measured levels of 3d metals on a site (19 in Si or Ge), this method was 0.18 eV off on average, or 16% of the gap (101% at worst), where guessing mid-gap is 24% off. Any that it didn't find in the gap (7) count as at its edge. That missed our pass mark, since it often mistook the change from one guest to another. As it's run here, 30 levels of 3d metals were 0.18 eV from measured ones on average, or 21% of their mean depth. Any that it didn't find in the gap (5) count as at its edge. The tests of the method as it's run here weren't blind: the calculation, and our rules for which values count, were refined after results on those cases had been seen, though nothing was fitted to them."}, "values": {"host_band_gap_eV": 3.42, "stable_charges": [1, 0, -1, -2, -3], "transition_levels": [{"charges": "+1/0", "above_valence_band_eV": 0.54, "below_conduction_band_eV": 2.88}, {"charges": "0/-1", "above_valence_band_eV": 0.68, "below_conduction_band_eV": 2.74}, {"charges": "-1/-2", "above_valence_band_eV": 0.94, "below_conduction_band_eV": 2.48}, {"charges": "-2/-3", "above_valence_band_eV": 2.92, "below_conduction_band_eV": 0.5}], "capture_of_a_carrier": {"charge_before": -1, "captures": "electron", "zero_phonon_line_eV": 2.48, "relaxation_energy_eV": 0.85, "mean_phonon_energy_meV": 80, "huang_rhys_factor": 10.6, "classical_barrier_to_nonradiative_capture_eV": 0.77, "emission_peak_if_radiative_eV": 1.62, "emission_width_at_300_K_eV": 0.64}, "further_charges_may_be_stable": true}}, "DD-RSH-CAM": {"method": {"name": "DD-RSH-CAM supercell at one k-point, with the atoms relaxed from where r²SCAN left them after a search in PBEsol, and also from where the other hybrid did, and corrected for its size, with r²SCAN's changes of energy in a larger supercell of 192 atoms", "program": "Our DFT code, after the semilocal runs in VASP 6.6.1, with our own scripts for the search, the relaxations and the size correction", "known_error": "As it's run here, against 42 measured levels of 3d metals on a site (19 in Si or Ge), this method was 0.23 eV off on average, or 19% of the gap (89% at worst), where guessing mid-gap is 24% off. Any that it didn't find in the gap (7) count as at its edge. That missed our pass mark, since it often mistook the change from one guest to another. It gave no value for 3 more. As it's run here, 27 levels of 3d metals were 0.44 eV from measured ones on average, or 51% of their mean depth. We count that as a miss. Any that it didn't find in the gap (7) count as at its edge. It gave no value for 3 more, which may be the harder ones. The tests of the method as it's run here weren't blind: the calculation, and our rules for which values count, were refined after results on those cases had been seen, though nothing was fitted to them."}, "values": {"host_band_gap_eV": 4.12, "stable_charges": [1, 0, -2], "transition_levels": [{"charges": "+1/0", "above_valence_band_eV": 0.79, "below_conduction_band_eV": 3.33}, {"charges": "0/-2", "above_valence_band_eV": 1.12, "below_conduction_band_eV": 3.0}], "further_charges_may_be_stable": true}}}, "agreement": "The functionals HSE06 and DD-RSH-CAM agree that this defect can turn positive (a donor level) or negative (an acceptor level), but not on its charges: in HSE06 it is stable at a charge of +1, 0, −1, −2 and −3; in DD-RSH-CAM at +1, 0 and −2. A level counts here however deep it is, and needn't dope the crystal. Further charges may be stable in each. The defect has no settled list of charges in r²SCAN. Of the levels that can be compared, (−1/−2) differs most: r²SCAN and HSE06 put it 41% and 27% of the way up their gaps, and differ by 14% of the gap. Levels that aren't settled in r²SCAN are left out of this comparison, and may differ more. These results aren't independent: the hybrids start from r²SCAN's structures and spins, or from each other's, and try no other charge, and r²SCAN takes HSE06's band edges.", "formation_energy_from_the_elements_in_mid_gap": {"about": "The guest comes from its element at 0 K, and any atom that it replaces returns to its own, so no compound limits their chemical potentials. The Fermi level is in the middle of HSE06's gap, and each method has its own lowest charge there. The elements have r²SCAN's structures and magnetic orders in each method, but for weak moments and moves worth under 0.05 eV, and any change that r²SCAN found in a larger supercell is added in each. Unless it's noted otherwise, the r²SCAN and rev-vdW-DF2 values are VASP's, shifted by our DFT code's difference from it on single points in r²SCAN. The HSE06 value comes from the same code and supercells as its levels, with no dispersion forces. The rev-vdW-DF2 value comes from single points in VASP on r²SCAN's structures and spins, at each charge within 0.5 eV of the lowest in r²SCAN. HSE06's and rev-vdW-DF2's formation energies haven't been checked against measurements. HSE06's value rests on elemental Ti, and a hybrid is poorly suited to a metal with partly filled d bands.", "r²SCAN": {"program": "VASP, shifted towards our DFT code", "charge": -2, "energy_eV": 8.36}, "HSE06": {"program": "our DFT code", "charge": -2, "energy_eV": 8.35, "by_charge_with_fermi_level_at_valence_band_top_eV": {"+1": 9.61, "0": 10.15, "−1": 10.83, "−2": 11.77, "−3": 14.69}}, "rev-vdW-DF2": {"program": "VASP, shifted towards our DFT code", "charge": -2, "energy_eV": 8.09}, "agreement": {"on_the_sign": "they agree", "spread_eV": 0.27, "spread_as_percent_of_the_mean_size": 3}}, "explaining_quantities": {"about": "These are for the first supercell, and the charges that came out stable, except those whose energy is only an estimate. Each functional relaxes from the last one's structure, and stops once it's predicted to gain under 8 meV more (16 in r²SCAN, after its first step), so distances may be a few hundredths of an Å off its own minimum, or still the last one's. One k-point can split bonds that should be equal, by as much as 6% for a soft centre in a narrow gap, and so a splitting of that size doesn't show a real distortion. A guest's move off its site may be false too. Orbitals are Kohn–Sham ones at the supercell's one k-point, which misses the band edges, and count from that functional's own valence-band top with no correction for the cell's charge, so they aren't transition levels. The nearest atoms needn't all be bonded.", "host_band_edges_on_r²SCAN's_structure_with_the_mean_potentials_aligned": {"r²SCAN": {"valence_band_top_eV": 0.0, "conduction_band_bottom_eV": 2.19}, "HSE06": {"valence_band_top_eV": -0.63, "conduction_band_bottom_eV": 2.75}}, "r²SCAN": {"moments_and_shares": "within VASP's atomic spheres", "nearest_atoms_of_the_replaced_atom_Å": {"O": [1.95, 1.95, 1.95, 1.95, 1.98, 1.98]}, "by_charge": {"+1": {"is_settled": false, "nearest_atoms_Å": {"O": [1.9, 1.93, 1.93, 1.96, 2.0, 2.0]}, "guest_off_its_site_Å": 0.18, "largest_move_of_a_host_atom_Å": 0.96, "the_cell's_moment_μB": 2, "moment_on_the_guest_μB": 0.91, "highest_filled_orbital": {"eV": -0.14, "percent_on_the_guest": 1}, "lowest_empty_orbital": {"eV": 1.02, "percent_on_the_guest": 54}}, "-1": {"is_settled": false, "nearest_atoms_Å": {"O": [1.97, 1.97, 1.99, 1.99, 1.99, 1.99]}, "guest_off_its_site_Å": 0.0, "largest_move_of_a_host_atom_Å": 0.05, "the_cell's_moment_μB": 2, "moment_on_the_guest_μB": 0.97, "highest_filled_orbital": {"eV": -0.12, "percent_on_the_guest": 0}, "lowest_empty_orbital": {"eV": 0.71, "percent_on_the_guest": 52}}, "-2": {"is_settled": false, "no_atom_moved_in_this_functional": true, "nearest_atoms_Å": {"O": [2.0, 2.0, 2.01, 2.01, 2.06, 2.07]}, "guest_off_its_site_Å": 0.0, "largest_move_of_a_host_atom_Å": 0.09, "the_cell's_moment_μB": 1, "moment_on_the_guest_μB": 0.67, "highest_filled_orbital": {"eV": 0.86, "percent_on_the_guest": 64}, "lowest_empty_orbital": {"eV": 1.68, "percent_on_the_guest": 62}}, "-3": {"is_settled": false, "no_atom_moved_in_this_functional": true, "nearest_atoms_Å": {"O": [2.01, 2.01, 2.1, 2.1, 2.1, 2.1]}, "guest_off_its_site_Å": 0.0, "largest_move_of_a_host_atom_Å": 0.15, "the_cell's_moment_μB": 0, "highest_filled_orbital": {"eV": 1.63, "percent_on_the_guest": 71}, "lowest_empty_orbital": {"eV": 2.41, "percent_on_the_guest": 0}}}}, "HSE06": {"moments_and_shares": "Hirshfeld's and Voronoi's, in our DFT code", "nearest_atoms_of_the_replaced_atom_Å": {"O": [1.94, 1.94, 1.94, 1.94, 1.99, 1.99]}, "by_charge": {"+1": {"nearest_atoms_Å": {"O": [1.92, 1.95, 1.96, 1.96, 2.0, 2.01]}, "guest_off_its_site_Å": 0.2, "largest_move_of_a_host_atom_Å": 1.0, "the_cell's_moment_μB": 2, "moment_on_the_guest_μB": 0.96, "highest_filled_orbital": {"eV": -0.18, "percent_on_the_guest": 2}, "lowest_empty_orbital": {"eV": 2.42, "percent_on_the_guest": 27}}, "0": {"nearest_atoms_Å": {"O": [1.93, 1.98, 1.98, 1.98, 2.15, 2.85]}, "guest_off_its_site_Å": 0.04, "largest_move_of_a_host_atom_Å": 0.99, "the_cell's_moment_μB": 1, "moment_on_the_guest_μB": 0.76, "highest_filled_orbital": {"eV": -0.2, "percent_on_the_guest": 0}, "lowest_empty_orbital": {"eV": 3.39, "percent_on_the_guest": 46}}, "-1": {"nearest_atoms_Å": {"O": [1.99, 1.99, 1.99, 1.99, 1.99, 1.99]}, "guest_off_its_site_Å": 0.0, "largest_move_of_a_host_atom_Å": 0.06, "the_cell's_moment_μB": 2, "moment_on_the_guest_μB": 1.1, "highest_filled_orbital": {"eV": -0.15, "percent_on_the_guest": 0}, "lowest_empty_orbital": {"eV": 1.92, "percent_on_the_guest": 52}}, "-2": {"nearest_atoms_Å": {"O": [2.01, 2.01, 2.02, 2.02, 2.11, 2.11]}, "guest_off_its_site_Å": 0.0, "largest_move_of_a_host_atom_Å": 0.13, "the_cell's_moment_μB": 1, "moment_on_the_guest_μB": 0.76, "highest_filled_orbital": {"eV": 0.02, "percent_on_the_guest": 47}, "lowest_empty_orbital": {"eV": 3.55, "percent_on_the_guest": 28}}, "-3": {"nearest_atoms_Å": {"O": [2.08, 2.08, 2.14, 2.14, 2.14, 2.14]}, "guest_off_its_site_Å": 0.0, "largest_move_of_a_host_atom_Å": 0.2, "the_cell's_moment_μB": 0, "highest_filled_orbital": {"eV": 1.78, "percent_on_the_guest": 72}, "lowest_empty_orbital": {"eV": 3.58, "percent_on_the_guest": 0}}}}, "DD-RSH-CAM": {"moments_and_shares": "Hirshfeld's and Voronoi's, in our DFT code", "nearest_atoms_of_the_replaced_atom_Å": {"O": [1.94, 1.94, 1.94, 1.94, 1.99, 1.99]}, "by_charge": {"+1": {"nearest_atoms_Å": {"O": [1.94, 1.96, 1.97, 2.02, 2.12, 2.16]}, "guest_off_its_site_Å": 0.28, "largest_move_of_a_host_atom_Å": 1.16, "the_cell's_moment_μB": 2, "moment_on_the_guest_μB": 0.92, "highest_filled_orbital": {"eV": -0.21, "percent_on_the_guest": 1}, "lowest_empty_orbital": {"eV": 3.19, "percent_on_the_guest": 6}}, "0": {"nearest_atoms_Å": {"O": [1.96, 2.01, 2.01, 2.02, 2.12], "Ti": [2.87]}, "guest_off_its_site_Å": 0.08, "largest_move_of_a_host_atom_Å": 0.97, "the_cell's_moment_μB": 1, "moment_on_the_guest_μB": 0.87, "highest_filled_orbital": {"eV": -0.21, "percent_on_the_guest": 0}, "lowest_empty_orbital": {"eV": 4.33, "percent_on_the_guest": 0}}, "-2": {"nearest_atoms_Å": {"O": [2.03, 2.03, 2.03, 2.03, 2.12, 2.12]}, "guest_off_its_site_Å": 0.0, "largest_move_of_a_host_atom_Å": 0.13, "the_cell's_moment_μB": 1, "moment_on_the_guest_μB": 0.87, "highest_filled_orbital": {"eV": -0.19, "percent_on_the_guest": 0}, "lowest_empty_orbital": {"eV": 4.27, "percent_on_the_guest": 0}}}}}, "structure": {"host": {"relaxed_in": "r²SCAN", "relaxed_by": "our DFT code", "cell": {"a": 4.596, "c": 2.953}, "sites": [["Ti", "2a", 0, 0, 0], ["O", "4f", 0.3046, 0.3046, 0]], "starting_structure": "a measured one from the Crystallography Open Database"}, "defect_in_r²SCAN": {"supercell_vectors_Å": [[9.193, 0.0, -2.953], [0.0, 4.596, -8.859], [4.596, 9.193, 0.0]], "the_16_nearest_atoms_from_the_guest_by_charge_Å": {"+1, not settled": [["O", -1.27, -1.41, -0.02], ["O", 1.69, 0.7, -0.62], ["O", -0.71, 1.01, 1.49], ["O", -0.78, 0.93, -1.54], ["O", 1.34, -0.47, -1.41], ["O", 1.05, -0.88, 1.46], ["Ti", 0.21, 0.07, 2.86], ["Ti", 0.06, 0.15, -3.07], ["O", -3.0, 1.44, -0.04], ["Ti", -2.14, -2.24, -1.45], ["O", -1.23, -1.35, 2.91], ["Ti", -2.12, -2.27, 1.48], ["O", -1.17, -1.38, -2.95], ["Ti", -2.08, 2.36, 1.44], ["Ti", -2.12, 2.3, -1.5], ["O", -1.24, 3.24, -0.04]], "-1, not settled": [["O", -1.39, -1.39, 0.0], ["O", 1.39, 1.39, 0.0], ["O", 0.91, -0.92, 1.51], ["O", -0.91, 0.92, -1.51], ["O", 0.92, -0.91, -1.51], ["O", -0.92, 0.91, 1.51], ["Ti", 0.01, 0.0, -2.91], ["Ti", 0.0, 0.0, 2.91], ["O", -3.19, 1.4, 0.0], ["O", 3.19, -1.4, 0.0], ["O", 1.4, -3.2, 0.0], ["O", -1.4, 3.2, 0.0], ["Ti", -2.27, -2.28, 1.46], ["Ti", 2.27, 2.28, -1.46], ["Ti", 2.27, 2.28, 1.47], ["Ti", -2.27, -2.28, -1.47]], "-2, not settled": [["O", 0.93, -0.92, -1.52], ["O", -0.92, 0.92, 1.52], ["O", 0.92, -0.92, 1.52], ["O", -0.92, 0.93, -1.52], ["O", -1.46, -1.45, 0.0], ["O", 1.46, 1.46, 0.0], ["Ti", 0.02, 0.01, -2.88], ["Ti", 0.0, 0.0, 2.88], ["O", 1.4, -3.19, 0.0], ["O", -1.4, 3.19, 0.0], ["O", -3.2, 1.4, 0.0], ["O", 3.2, -1.39, 0.0], ["Ti", -2.27, 2.26, 1.45], ["Ti", -2.27, -2.28, 1.43], ["Ti", 2.26, -2.28, -1.46], ["Ti", 2.27, 2.28, 1.46]], "-3, not settled": [["O", -1.43, -1.42, 0.0], ["O", 1.43, 1.42, 0.0], ["O", -0.96, 0.96, -1.6], ["O", -0.96, 0.96, 1.6], ["O", 0.96, -0.96, 1.6], ["O", 0.97, -0.96, -1.6], ["Ti", 0.01, -0.01, -2.88], ["Ti", 0.0, 0.0, 2.88], ["O", -1.4, 3.19, 0.0], ["O", 1.4, -3.2, 0.0], ["O", -3.2, 1.4, 0.0], ["O", 3.2, -1.4, 0.0], ["Ti", -2.25, 2.26, 1.46], ["Ti", -2.25, -2.28, 1.44], ["Ti", 2.26, 2.28, -1.44], ["Ti", 2.26, -2.27, -1.46]]}}}, "notes": {"on all the methods": ["Charges from +1 to −3 were calculated, in a supercell of 78 atoms whose images lie 9.7 Å apart. There, at one mean-value k-point, away from Γ, VASP relaxed 73 defect structures with PBEsol, and then, with r²SCAN, the best at each charge that the defect held. A relaxation stops, often at its first step in the second functional, once it is predicted to gain under 4 meV more in the first or 8 meV in the second (16 after its first step), and that gain is counted. One that runs out of steps may have up to 50 meV left. The size correction (after Kumagai and Oba) uses a static permittivity of over 200. Of the structures in PBEsol, 24 began from random distortions, at charges of +1, −1, −2 and −3, and eleven of these came to no usable end. Where PBEsol left other forms near the best there, the lowest few were relaxed in r²SCAN too. Last, at +1 and 0, 20 in PBEsol began with two of the host's O atoms joined, which led to a lower state at a charge of 0. That stage, with its finds carried to nearby charges, lowered the first supercell's own state by 0.72 eV at 0.", "Only the nearest neighbours are listed, so longer bonds may be left out.", "Every value leaves out spin–orbit coupling, which in r²SCAN hardly changes the host's gap.", "The host was relaxed with its symmetry kept. On a coarser k-mesh that both codes took, VASP's gap with the supercell's PAW files differs from our DFT code's in HSE06 by −0.077 eV (−2.3%), and in DD-RSH-CAM by −0.083 eV (−2.1%). The conduction-band bottom is set by our DFT code's gap, so depths below it from VASP's cells would change by as much against VASP's own.", "DD-RSH-CAM's share of exact exchange comes from the electronic permittivity in r²SCAN, and wasn't made self-consistent. Fitted to the screening in the random-phase approximation on r²SCAN's bands, its inverse range is 1.44 Å⁻¹.", "The search can still miss a lower structure. In 91 settled defects of a random sample, twelve further random starting structures at each charge that they held lowered the least energy at some Fermi level by over 0.1 eV in 11, in r²SCAN's first supercell. The median of those falls was 0.4 eV (17% of the gap), and the largest 1.9 eV. Counting unstable charges too, 27 of 424 states fell by over 0.1 eV. This record's values include no such further random structures.", "To scale any error here, 0.1 eV is 3% of this crystal's gap in HSE06. The tests and other runs of ours that the methods' notes cite mostly used earlier builds of the programs."], "on r²SCAN": ["Aligned by the mean electrostatic potential, HSE06's valence-band top lies 0.63 eV below r²SCAN's, and its conduction-band bottom 0.56 eV above r²SCAN's, whose gap is 2.19 eV with the supercell's settings. Unless it is said below, a deep level stays put while those edges move, so its depth changes by that edge's shift.", "With r²SCAN, VASP also relaxed the states that are stable or nearly so in a larger supercell, of 192 atoms whose images lie 13.0 Å apart, and corrected them likewise. That changed their energies by +0.05 eV at +1, +0.04 eV at 0, +0.01 eV at −1, +0.07 eV at −2 and +0.14 eV at −3. The results include those changes, while the structures and the relaxation that follows a capture are the first cell's. Any other charge takes the change of the nearest one that was repeated. Counting from the valence-band top, the first cell alone gave (+1/−1) unsettled at 0.28 eV; (−1/−2) at 1.31 eV; (−2/−3) at 2.33 eV.", "The level (0/−1) isn't given: a further hole may well be held like the one before it, but this method can't show how deeply. Whatever that state's energy, the charges +1 and −1 cross 0.26 eV above the valence-band top and 3.12 eV below the conduction-band bottom, so the acceptor level is at least that deep.", "At a charge of −3, it has 6 O at 2.01 to 2.10 Å, where Ti had 6 O at 1.95 to 1.98 Å. At a charge of −2, with one unpaired electron and 60% of the atoms' spin on one Cu, it has 6 O at 2.00 to 2.07 Å, where Ti had 6 O at 1.95 to 1.98 Å. At a charge of −1, with two unpaired electrons and 50% of the atoms' spin on one Cu, it has 6 O at 1.98 Å, where Ti had 6 O at 1.95 to 1.98 Å. At a charge of +1, with two unpaired electrons and 48% of the atoms' spin on one Cu, it has 6 O at 1.90 to 2.00 Å, where Ti had 6 O at 1.95 to 1.98 Å, and one O atom has moved 1.0 Å off its site, and two O have formed a bond of 1.45 Å.", "At a charge of −1 the defect can capture an electron from the conduction-band bottom, which frees 2.00 eV. The atoms then move, by 0.9 amu^½ Å in mass-weighted distance, and give 0.65 eV to phonons, so the emission peaks at 1.35 eV. Of that relaxation, 0.30 eV is the correction for the cell's size, mostly for the ions' polarisation beyond it. The motion and its forces are only those within the cell. By the forces that set off that motion, the phonons' mean energy is 79 meV, and so the Huang–Rhys factor is 8.2. That makes the band 0.53 eV wide at half its height in the cold, and 0.56 eV at 300 K. The two states' parabolas cross 0.70 eV up, which is the classical barrier to capture without light. Any error in HSE06's gap passes into these energies. Stiff modes rule the phonons' mean energy, so the Huang–Rhys factor is a lower bound. This isn't the light of a transition within Cu's own d or f shells, which wasn't calculated. In our tests of an earlier version of this method in GaN, emission peaks were 0.15 to 0.9 eV too low, or 4 to 26% of its gap.", "Where Cu has a partly filled d or f shell, its levels are less sure, since r²SCAN misplaces such a shell. At a charge of 0 a state with three unpaired electrons lay lowest in PBEsol, but had some of its charge in a band. So the one that was kept, with one unpaired electron, may be an excited state, and that charge more stable than it seems.", "These further numbers aren't settled. By r²SCAN's own states, at +1, 0, −1, −2 and −3, (0/−1) lies 0.30 eV inside the valence band.", "Whether a charge more positive than 0 is stable isn't known, since that turns on an energy that this method can't give.", "These numbers aren't settled, and are only for information. The charges that came out stable are +1, −1, −2 and −3. With the Fermi level at the valence-band top, the formation energy came out at 2.55 eV at a charge of +1 and 3.07 eV or less at 0. A bound isn't a run's energy, but that of the next charge with a weakly bound carrier added. Counted from the valence-band top, the runs put the level (+1/−1) at 0.26 eV.", "O₂ is taken as no richer than at 1000 K and 1 bar, and all else is at 0 K. With the Fermi level less than 1.16 eV below the conduction-band bottom its energy is below zero, so it would form until it had pushed the Fermi level back.", "In such a compound of Ti, HSE06's gap may be too wide as well as too narrow, and the levels' depths err with it. The edges' error also passes into the formation energies of charged states, and of those with a shallow or localised carrier.", "The chemical potentials rest on energies at 0 K in r²SCAN, by our DFT code, of the elements, the host and any competing phases, each relaxed within its symmetry and searched for lower magnetic states in small cells. Those phases were picked from lists of known and predicted crystals by earlier calculations and learned potentials' estimates, so one may have been missed. Unmeasured cells that seem to be only the host with a little of the guest weren't counted."], "on HSE06": ["Our DFT code then relaxed the perfect cell and seven of the defect's structures in HSE06, on the same lattice. The perfect cell's atoms moved by up to 0.02 Å, which gained 0.06 eV, and the defect's structures were given the same moves beforehand. The valence-band top and the gap of 3.42 eV are HSE06's by our DFT code for the crystal's own cell, whose atoms were relaxed likewise, but on a k-mesh and with its symmetry kept. That widened the gap by 0.04 eV.", "At each structure's end our DFT code searched for a lower electronic state, with the net spin free. The atoms were held in that search, so it can miss a state that is lower only once they have moved. For the states that count it found none more than 0.03 eV lower.", "At a charge of +1 the defect was also relaxed from the structure and spin that it has in DD-RSH-CAM, which gave no clearly lower state that it holds tightly.", "With r²SCAN, VASP also relaxed the states that are stable or nearly so in a larger supercell, of 192 atoms whose images lie 13.0 Å apart, and corrected them likewise. That changed their energies by +0.05 eV at +1, +0.04 eV at 0, +0.01 eV at −1, +0.07 eV at −2 and +0.14 eV at −3. HSE06 wasn't run in that cell, and its energies at those charges are given the same changes. Any other charge takes the change of the nearest one that was repeated.", "As the Fermi level rises through the gap, the defect's charge goes from +1 to 0, then −1, then −2, then −3. (+1/0) lies 0.54 eV above the valence-band top and 2.88 eV below the conduction-band bottom. (0/−1) lies 0.68 eV above the valence-band top and 2.74 eV below the conduction-band bottom. (−1/−2) lies 0.94 eV above the valence-band top and 2.48 eV below the conduction-band bottom. (−2/−3) lies 2.92 eV above the valence-band top and 0.50 eV below the conduction-band bottom.", "Counting from the valence-band top, the study from r²SCAN's energies, in HSE06's gap of 3.38 eV on r²SCAN's structure, has (+1/−1) unsettled at 0.26 eV; (−1/−2) at 1.37 eV; (−2/−3) at 2.41 eV. Not all of that study's levels are settled.", "At a charge of −3, it has 6 O at 2.08 to 2.14 Å, where Ti had 6 O at 1.94 to 1.99 Å. At a charge of −2, with one unpaired electron and 73% of the atoms' spin on one Cu, it has 6 O at 2.01 to 2.11 Å, where Ti had 6 O at 1.94 to 1.99 Å. At a charge of −1, with two unpaired electrons and 55% of the atoms' spin on one Cu, it has 6 O at 1.99 Å, where Ti had 6 O at 1.94 to 1.99 Å. At a charge of 0, with one unpaired electron and 75% of the atoms' spin on one Cu, it has 5 O at 1.93 to 2.15 Å, where Ti had 6 O at 1.94 to 1.99 Å (of which 1 O is now 2.85 Å away), and one O atom has moved 1.0 Å away from the defect's site, and two O have formed a bond of 1.44 Å. At a charge of +1, with two unpaired electrons and 48% of the atoms' spin on one Cu, it has 6 O at 1.92 to 2.01 Å, where Ti had 6 O at 1.94 to 1.99 Å, and one O atom has moved 1.0 Å off its site, and two O have formed a bond of 1.37 Å.", "The defect's own relaxation in HSE06 gained 0.17 eV at +1, 0.14 eV at 0, 0.02 eV at −1, 0.07 eV at −2 and 0.17 eV at −3.", "At a charge of −1 the defect can capture an electron from the conduction-band bottom, which frees 2.48 eV. The atoms then move, by 1.1 amu^½ Å in mass-weighted distance, and give 0.85 eV to phonons, so the emission peaks at 1.62 eV. Of that relaxation, 0.32 eV is the correction for the cell's size, mostly for the ions' polarisation beyond it. The motion and its forces are only those within the cell. By the forces that set off that motion, the phonons' mean energy is 80 meV, and so the Huang–Rhys factor is 11. That makes the band 0.62 eV wide at half its height in the cold, and 0.64 eV at 300 K. The two states' parabolas cross 0.77 eV up, which is the classical barrier to capture without light. Any error in HSE06's gap passes into these energies. Stiff modes rule the phonons' mean energy, so the Huang–Rhys factor is a lower bound. This isn't the light of a transition within Cu's own d or f shells, which wasn't calculated. This hybrid's light, as it's calculated here, wasn't checked against measurement.", "Where Cu has a partly filled d or f shell, its levels are less sure, since its starting structures and spins come from semilocal functionals, and a hybrid too can misplace such a shell.", "The charge 0 is stable by only 0.07 eV, which is within this method's error, so it may not be stable at all. In such a compound of Ti, HSE06's gap may be too wide as well as too narrow, and the levels' depths err with it.", "The search didn't go past a charge of +1, at which two O are bonded to each other. Such a state can often take a further hole, so a higher charge may be stable.", "The search can miss holes that are trapped on separate anions, and the hybrid was given a further start for them only where its notes say so, on one choice of atoms. So a state with several holes may lie lower than any here, by some tenths of an eV or more, which would move or add levels on the valence band's side."], "on DD-RSH-CAM": ["Our DFT code then relaxed the perfect cell and seven of the defect's structures in DD-RSH-CAM, on the same lattice. The perfect cell's atoms moved by up to 0.02 Å, which gained 0.12 eV, and the defect's structures were given the same moves beforehand. The valence-band top and the gap of 4.12 eV are DD-RSH-CAM's by our DFT code for the crystal's own cell, whose atoms were relaxed likewise, but on a k-mesh and with its symmetry kept. That widened the gap by 0.07 eV. DD-RSH-CAM's share of exact exchange falls from 100% at short range to 14% at long range, which is the inverse of the crystal's electronic permittivity, and is half way between at 0.3 Å. Where a band edge is made of d levels whose shell isn't full, DD-RSH-CAM's gap can be far too wide: by 1 to 3 eV in the monoxides from MnO to NiO (Liu et al., 2020, J. Phys.: Condens. Matter 32, 015502). In our tests it is 0.7 eV too wide in TiO₂, whose shell is empty, and in LiCoO₂, whose cobalt has no moment, it is 6.5 eV where HSE06 gives 4.2.", "At each structure's end our DFT code searched for a lower electronic state, with the net spin free. The atoms were held in that search, so it can miss a state that is lower only once they have moved. For the states that count it found none more than 0.03 eV lower.", "At a charge of +1 the defect was also relaxed from the structure and spin that it has in HSE06, which gave no clearly lower state that it holds tightly.", "With r²SCAN, VASP also relaxed the states that are stable or nearly so in a larger supercell, of 192 atoms whose images lie 13.0 Å apart, and corrected them likewise. That changed their energies by +0.05 eV at +1, +0.04 eV at 0, +0.01 eV at −1, +0.07 eV at −2 and +0.14 eV at −3. DD-RSH-CAM wasn't run in that cell, and its energies at those charges are given the same changes. Any other charge takes the change of the nearest one that was repeated.", "As the Fermi level rises through the gap, the defect's charge goes from +1 to 0, then −2. (+1/0) lies 0.79 eV above the valence-band top and 3.33 eV below the conduction-band bottom. (0/−2) lies 1.12 eV above the valence-band top and 3.00 eV below the conduction-band bottom. It takes more than one electron at once (negative U), and there the charge −1 lies 0.11 eV higher.", "Counting from the valence-band top, the study from r²SCAN's energies, in HSE06's gap of 3.4 eV, has (+1/−1) unsettled at 0.26 eV; (−1/−2) at 1.37 eV; (−2/−3) at 2.41 eV. That puts (−1/−2) 2.00 eV and (−2/−3) 0.97 eV below HSE06's conduction-band bottom. Not all of that study's levels are settled.", "At a charge of −2, with one unpaired electron and 83% of the atoms' spin on one Cu, it has 6 O at 2.03 to 2.12 Å, where Ti had 6 O at 1.94 to 2.00 Å. At a charge of 0, with one unpaired electron and 86% of the atoms' spin on one Cu, it has 5 O at 1.96 to 2.12 Å, where Ti had 6 O at 1.94 to 2.00 Å (of which 1 O is now 2.87 Å away), and one O atom has moved 1.0 Å away from the defect's site, and two O have formed a bond of 1.43 Å. At a charge of +1, with two unpaired electrons and 89% of the atoms' spin on one Cu and two O, it has 6 O at 1.94 to 2.16 Å, where Ti had 6 O at 1.94 to 2.00 Å, and lies 0.3 Å off the site, and one O atom has moved 1.2 Å off its site, and two O have formed a bond of 1.30 Å.", "The defect's own relaxation in DD-RSH-CAM gained 0.45 eV at +1, 0.22 eV at 0, 0.02 eV at −1, 0.15 eV at −2 and 0.37 eV at −3.", "The following capture's numbers are only for information, and aren't settled, since one of its two states isn't counted as stable. At a charge of 0 the defect can capture an electron from the conduction-band bottom, which frees 2.89 eV. Its luminescence isn't settled, since with the atoms held the charge of −1 didn't stay on the defect, so these numbers are only for information. The atoms then move, by 6.3 amu^½ Å in mass-weighted distance, and give 2.89 eV to phonons, so the emission peaks at 0.00 eV. Of that relaxation, 0.14 eV is the correction for the cell's size, mostly for the ions' polarisation beyond it. The motion and its forces are only those within the cell. By the forces that set off that motion, the phonons' mean energy is 10 meV, and so the Huang–Rhys factor is 279. That makes the band 0.41 eV wide at half its height in the cold, and 0.92 eV at 300 K. The two states' parabolas cross 0.00 eV up, which is the classical barrier to capture without light. Any error in DD-RSH-CAM's gap passes into these energies. This capture is at the level (0/−1), 1.22 eV above the valence-band top and 2.89 eV below the conduction-band bottom. That isn't among the levels above, since the state at a charge of −1 misses being stable by 0.11 eV where it comes nearest. In that state, with two unpaired electrons and 66% of the atoms' spin on one Cu, it has 6 O at 1.97 to 2.00 Å, where Ti had 6 O at 1.94 to 2.00 Å.", "Where Cu has a partly filled d or f shell, its levels are less sure, since its starting structures and spins come from semilocal functionals, and a hybrid too can misplace such a shell.", "The search didn't go past a charge of +1, at which two O are bonded to each other. Such a state can often take a further hole, so a higher charge may be stable.", "The search can miss holes that are trapped on separate anions, and the hybrid was given a further start for them only where its notes say so, on one choice of atoms. So a state with several holes may lie lower than any here, by some tenths of an eV or more, which would move or add levels on the valence band's side."]}, "run_times": ["HSE06 single point, with a search for lower states, in our DFT code (78 atoms): 280 s on 8 vCPUs (AMD EPYC).", "HSE06 relaxation, with a search for lower states, in our DFT code, 5 runs (78 atoms): 139 to 3,052 s each on 8 vCPUs (AMD EPYC, Intel Xeon).", "HSE06 band edges of the host in our DFT code (6 atoms): 11 s on 16 vCPUs (AMD EPYC).", "HSE06 relaxation of the host's own cell in our DFT code (6 atoms): 34 s on 8 vCPUs (Intel Xeon).", "HSE06 band edges of the host in our DFT code (6 atoms): 11 s on 8 vCPUs (AMD EPYC).", "HSE06 relaxation, with a search for lower states, in our DFT code, 3 runs (78 atoms): 18 to 27 s each on one H200.", "DD-RSH-CAM single point, with a search for lower states, in our DFT code, 2 runs (78 atoms): 417 to 1,476 s each on 8 vCPUs (AMD EPYC).", "DD-RSH-CAM relaxation, with a search for lower states, in our DFT code, 5 runs (78 atoms): 310 to 4,297 s each on 8 vCPUs (AMD EPYC, Intel Xeon).", "DD-RSH-CAM band edges of the host in our DFT code (6 atoms): 13 s on 16 vCPUs (AMD EPYC).", "DD-RSH-CAM relaxation of the host's own cell in our DFT code (6 atoms): 21 s on 8 vCPUs (AMD EPYC).", "DD-RSH-CAM band edges of the host in our DFT code (6 atoms): 43 s on 8 vCPUs (Intel Xeon).", "DD-RSH-CAM relaxation, with a search for lower states, in our DFT code, 3 runs (78 atoms): 48 to 79 s each on one H200.", "HSE06 single point, with a search for lower states, in our DFT code (78 atoms): 18 s on one H200.", "HSE06 single point of a reference in our DFT code, 2 runs (1 to 2 atoms): 37 to 38 s each on 8 vCPUs (AMD EPYC).", "r²SCAN single point, with a search for lower states, in our DFT code, 5 runs (78 atoms): 48 to 267 s each on 8 vCPUs (AMD EPYC, Intel Xeon).", "r²SCAN single point of a reference in our DFT code, 2 runs (1 to 2 atoms): 4 to 6 s each on 8 vCPUs (AMD EPYC).", "G₀W₀ of the host in our DFT code (6 atoms): 21 s on 16 vCPUs (Intel Xeon).", "G₀W₀ of a doped supercell in our DFT code (78 atoms): 99 s on 16 vCPUs (Intel Xeon)."]}